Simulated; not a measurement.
{"formula": "CuGeO3", "space_group": "Pmma", "property": "effective masses", "method": {"name": "r²SCAN+rVV10 without spin–orbit coupling or phonons, as the bare bands' conductivity masses, averaged over each edge's carriers at 300 K", "program": "Our DFT code and BoltzTraP2 26.3.1"}, "notes": ["A carrier's mass is the harmonic mean over directions.", "The distance to the next band is the least at one k-point, among the states within 0.1 eV of the edge.", "The moments are held in their order, which a real crystal may have lost at 300 K. Another order, even of nearly the same energy, can halve or double a heavy mass.", "The remaining notes are on the crystal's structure and ground state.", "Without a U, the gap in r²SCAN+rVV10 of a compound with moments on an open d shell can be several times too narrow.", "r²SCAN+rVV10 can choose the wrong magnetic order, or give one to a crystal that really has none."], "caution": "Some of these results are doubtful; see the notes after them.", "structure": {"cell": {"a": 8.23, "b": 2.947, "c": 4.819}, "sites": [["Cu", "2a", 0, 0, 0], ["Ge", "2f", 0.25, 0.5, 0.4337], ["O", "2e", 0.25, 0, 0.6403], ["O", "4j", 0.0776, 0.5, 0.2222]], "relaxed_in": "r²SCAN+rVV10", "starting_structure": "a calculated one from the Materials Project"}, "values": {"electron_mass_mₑ": 3.7, "electron_masses_by_direction_mₑ": {"along b": 1.4, "along c": 16, "along a": 30}, "electron_density_of_states_mass_mₑ": 9.9, "effective_density_of_conduction_states_at_300_K_per_cm3": 7.8e+20, "distance_to_the_next_conduction_band_of_its_spin_eV": 0.0, "hole_mass_mₑ": 3.6, "hole_masses_by_direction_mₑ": {"along b": 1.9, "along c": 3.5, "along a": 27}, "hole_density_of_states_mass_mₑ": 5.4, "effective_density_of_valence_states_at_300_K_per_cm3": 3.1e+20, "distance_to_the_next_valence_band_of_its_spin_eV": 0.0}, "ground_state": {"method": "r²SCAN+rVV10", "program": "our DFT code", "energy_above_hull_meV_per_atom": 61, "magnetic_order": "antiferromagnetic"}, "notes_on_the_results": {"notes": ["HSE06 puts a band edge in another valley, so the masses may differ from these.", "The gap of these bands, 1.65 eV, is well under HSE06's, 3.87, but HSE06 can overstate the gaps of such compounds, so either may be the nearer.", "The magnetic cell is twice as large as the crystal's primitive cell. That folds the bands, so the next band can be the same one, brought from another wavevector.", "The remaining notes are on the crystal's structure and ground state.", "The crystal's relaxation began in space group Pbam with 80 atoms in the primitive cell, and ended within 0.03 Å of the higher symmetry of space group Pmma.", "An estimate puts this formula's other structure higher. It rests on a stored DFT result in VASP's r²SCAN+rVV10, shifted by a fit to the scale of our DFT code's r²SCAN+rVV10. Only the shift depends on a structure that a learned potential relaxed."], "on_the_method": {"known_error": "We have no test on magnets or on bands as narrow as its electrons' and holes', whose masses depend strongly on the functional, and whose real carriers often hop as small polarons."}}, "run_times": {"this_property": ["Our DFT code, r²SCAN+rVV10 single point with band energies, 7 runs (20 atoms, 180 k-points, spin-polarised): from 11 s (bands at 1 k-point) to 39 s (bands at 320 k-points) on 16 vCPUs (AMD EPYC), summing to 3.0 min.", "BoltzTraP2, band interpolation and Boltzmann transport (20 atoms, 16 bands, 582 irreducible k-points): 25 s on 4 vCPUs (AMD EPYC).", "Together these used 50 vCPU-minutes."]}}